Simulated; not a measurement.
{"formula": "VRu2Ir", "space_group": "Imm2", "property": "a calculation that gave no result", "of": {"calculation": "magnetocrystalline anisotropy", "settings": {"functional": "r2SCAN", "self-consistent": false}}, "method": {"name": "magnetocrystalline anisotropy, for the crystal as relaxed in r²SCAN", "program": "dft"}, "caution": "The crystal's structure or ground state is in some doubt; see the notes after the results.", "structure": {"cell": {"a": 2.709, "b": 8.542, "c": 4.684}, "sites": [["V", "2a", 0, 0, 0], ["Ru", "4d", 0, 0.2509, 0.3237], ["Ir", "2b", 0, 0.5, 0.9929]], "relaxed_in": "r²SCAN", "starting_structure": "a calculated one from the Alexandria database"}, "ground_state": {"method": "r²SCAN", "program": "dft", "energy_above_hull_meV_per_atom": 36, "magnetic_order": "ferromagnetic", "kind_of_order_is_decided_in_this_method": false}, "notes_on_the_results": {"notes": ["The anisotropy is not settled, since in r²SCAN the moments shrink to 0.07 μB or less, from 0.28 in the ground state.", "The remaining notes are on the crystal's structure and ground state.", "Another structure of this formula, one from OQMD in space group P1, lies 30 meV per atom below the crystal.", "The magnetic order is undecided, since the lowest states are too close to rank with confidence. DFT often gives a metal weak moments that the real one lacks, so this one's may not be real."]}, "run_times": {"this_calculation": ["r²SCAN single point with force-theorem magnetic anisotropy, 2 runs (4 atoms, 980 k-points, spin-polarised): 4.4 to 6.3 min each on 4 vCPUs (Intel Xeon)."]}}